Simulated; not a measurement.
{"formula": "EuIBr", "space_group": "Pnma", "property": "phonon spectrum", "method": {"name": "harmonic phonons by finite displacements in r²SCAN+rVV10", "program": "The DFT code for the forces and phonopy 4.13 for the interpolation, with our own scripts for the force constants and sums", "known_error": "In our tests of r²SCAN on magnetic insulators, mostly with a U, the highest optical frequency at Γ, without any longitudinal shift, was typically 1% from the measured one and at worst 35% (17 crystals), and the entropy, which lacks the spins' part, up to 22% too low (4)."}, "notes": ["The force constants are from frozen waves at 8 distinct wavevectors, on a superlattice that is at least 9 Å across.", "The LO–TO splitting is from Born charges and ε∞ found by perturbation theory with PBEsol+U, on the crystal as relaxed in PBEsol+U, with a U of 8.8 eV on Eu, so the longitudinal modes and the highest frequency are less sure than the rest.", "The optical frequencies at Γ are without the shift of the longitudinal modes.", "On a superlattice under 10 Å across the displacements may be off by 5% or more, since it has few of the long waves on which they rest.", "The sums over the modes are given whether or not the crystal survives to each temperature, and leave out anharmonicity, thermal expansion and the spins' part.", "An instability between the calculated wavevectors could be missed, as could a weak one to a uniform strain.", "The Debye temperature is that of a Debye spectrum with the same mean frequency, and can lie far from the usual one, which rests on the sound waves.", "The dispersion's lines are in the reciprocal axes of the conventional cell, and run from Γ up to the wave that doubles the primitive cell. A point with * is interpolated, which is least sure for the lowest branches, and can make a real mode imaginary. At ζ = 0 the longitudinal modes have their shift for that direction. On a superlattice under 10 Å across, a low mode with * can be off by half or more, as one was in our test of HfVGe.", "Wavevectors q are in the reciprocal axes of the conventional cell.", "The values leave out spin–orbit coupling.", "The remaining notes are on the crystal's structure and ground state.", "r²SCAN can make the volume of a compound of divalent Eu 5% too small.", "r²SCAN puts europium's filled 4f states too high, so the real gap may be much wider than r²SCAN's.", "With spin–orbit coupling a gap in r²SCAN+rVV10 is usually too narrow, so it needn't be nearer the real one than the gap without.", "r²SCAN+rVV10 can choose the wrong magnetic order, or give one to a crystal that really has none."], "structure": {"cell": {"a": 8.339, "b": 4.743, "c": 9.686}, "sites": [["Eu", "4c", 0.2265, 0.25, 0.1291], ["I", "4c", 0.4734, 0.25, 0.8327], ["Br", "4c", 0.3554, 0.25, 0.4356]], "relaxed_in": "r²SCAN+rVV10", "starting_structure": "a measured one from the Crystallography Open Database"}, "values": {"has_imaginary_modes": false, "highest_frequency_cm-1": 151, "optical_frequencies_at_gamma_cm-1": [45, 51, 54, 55, 58, 60, 61, 68, 71, 74, 74, 75, 76, 79, 79, 80, 81, 83, 86, 91, 99, 107, 111, 111, 115, 116, 121, 130, 130, 130, 130, 131, 133], "highest_longitudinal_frequency_at_gamma_cm-1": 151, "frequencies_at_zone_boundary_cm-1": {"q = (0, 0, 1/2)": [27, 27, 31, 31, 50, 50, 57, 57, 65, 65, 68, 68, 72, 72, 74, 74, 79, 79, 80, 80, 86, 86, 97, 97, 111, 111, 113, 113, 120, 120, 129, 129, 130, 130, 145, 145], "q = (1/2, 0, 0)": [31, 31, 37, 37, 51, 51, 54, 54, 56, 56, 63, 63, 71, 71, 74, 74, 75, 75, 85, 85, 90, 90, 98, 98, 116, 116, 118, 118, 120, 120, 130, 130, 132, 132, 134, 134], "q = (1/2, 0, 1/2)": [41, 41, 44, 44, 45, 45, 46, 46, 66, 66, 68, 68, 72, 72, 73, 73, 73, 73, 78, 78, 87, 87, 93, 93, 114, 114, 116, 116, 122, 122, 129, 129, 135, 135, 138, 138], "q = (1/2, 1/2, 1/2)": [45, 45, 45, 45, 55, 55, 55, 55, 62, 62, 62, 62, 70, 70, 70, 70, 82, 82, 82, 82, 89, 89, 89, 89, 108, 108, 108, 108, 123, 123, 123, 123, 134, 134, 134, 134], "q = (0, 1/2, 1/2)": [46, 46, 52, 52, 55, 55, 57, 57, 60, 60, 61, 61, 68, 68, 72, 72, 73, 73, 81, 81, 84, 84, 98, 98, 107, 107, 109, 109, 122, 122, 124, 124, 134, 134, 136, 136], "q = (0, 1/2, 0)": [47, 47, 54, 54, 55, 55, 58, 58, 62, 62, 64, 64, 65, 65, 74, 74, 75, 75, 82, 82, 85, 85, 87, 87, 105, 105, 110, 110, 124, 124, 124, 124, 134, 134, 135, 135], "q = (1/2, 1/2, 0)": [48, 48, 48, 48, 57, 57, 57, 57, 64, 64, 64, 64, 70, 70, 70, 70, 80, 80, 80, 80, 87, 87, 87, 87, 108, 108, 108, 108, 123, 123, 123, 123, 134, 134, 134, 134]}, "dispersion_cm-1": {"(ζ, 0, 0)": {"ζ = 0": [0, 0, 0, 45, 51, 55, 55, 58, 60, 61, 68, 71, 74, 74, 75, 79, 79, 80, 81, 83, 84, 91, 99, 100, 111, 111, 115, 116, 120, 121, 129, 130, 130, 131, 131, 141], "ζ = 1/4*": [16, 19, 29, 43, 50, 52, 52, 53, 55, 66, 66, 70, 71, 73, 73, 77, 78, 78, 82, 84, 87, 89, 98, 99, 113, 115, 115, 119, 120, 121, 129, 130, 131, 131, 131, 139], "ζ = 1/2": [31, 31, 37, 37, 51, 51, 54, 54, 56, 56, 63, 63, 71, 71, 74, 74, 75, 75, 85, 85, 90, 90, 98, 98, 116, 116, 118, 118, 120, 120, 130, 130, 132, 132, 134, 134]}, "(0, ζ, 0)": {"ζ = 0": [0, 0, 0, 45, 51, 55, 55, 58, 60, 61, 68, 71, 74, 74, 75, 76, 79, 80, 81, 83, 86, 91, 96, 99, 107, 111, 111, 116, 121, 129, 130, 130, 131, 131, 133, 140], "ζ = 1/4*": [31, 33, 43, 46, 52, 55, 59, 62, 63, 64, 68, 69, 71, 72, 73, 73, 74, 76, 77, 81, 84, 85, 91, 94, 105, 109, 112, 117, 122, 126, 128, 129, 130, 131, 135, 138], "ζ = 1/2": [47, 47, 54, 54, 55, 55, 58, 58, 62, 62, 64, 64, 65, 65, 74, 74, 75, 75, 82, 82, 85, 85, 87, 87, 105, 105, 110, 110, 124, 124, 124, 124, 134, 134, 135, 135]}, "(0, 0, ζ)": {"ζ = 0": [0, 0, 0, 45, 51, 55, 56, 58, 60, 61, 68, 71, 74, 75, 76, 77, 79, 79, 80, 83, 86, 91, 95, 99, 107, 111, 114, 115, 116, 121, 130, 130, 131, 131, 133, 151], "ζ = 1/4*": [14, 16, 26, 40, 44, 56, 56, 57, 63, 67, 68, 69, 73, 74, 75, 76, 76, 77, 81, 82, 83, 91, 96, 97, 109, 112, 113, 114, 117, 121, 128, 130, 130, 131, 138, 149], "ζ = 1/2": [27, 27, 31, 31, 50, 50, 57, 57, 65, 65, 68, 68, 72, 72, 74, 74, 79, 79, 80, 80, 86, 86, 97, 97, 111, 111, 113, 113, 120, 120, 129, 129, 130, 130, 145, 145]}}, "density_of_states": {"bin_width_cm-1": 10, "percent_of_modes": [0, 0, 1, 3, 7, 10, 13, 16, 11, 4, 5, 7, 10, 12, 1]}, "mean_frequency_cm-1": 85, "mean_frequency_by_element_cm-1": {"Eu": 72, "I": 75, "Br": 109}, "debye_temperature_of_the_mean_frequency_K": 164, "widest_gap_cm-1": 0, "zero_point_energy_meV_per_atom": 15.9, "vibrational_free_energy_meV_per_atom": {"50 K": 14, "100 K": 5, "200 K": -28, "298 K": -73, "600 K": -257, "1000 K": -561}, "vibrational_entropy_J_per_K_mol_atoms": {"50 K": 10.1, "100 K": 23.3, "200 K": 39.4, "298 K": 49.1, "600 K": 66.4, "1000 K": 79.1}, "isochoric_heat_capacity_J_per_K_mol_atoms": {"50 K": 15.5, "100 K": 21.8, "200 K": 24.1, "298 K": 24.6, "600 K": 24.8, "1000 K": 24.9}, "isochoric_specific_heat_at_298_K_J_per_g_K": 0.205, "mean_on_site_force_constant_N_per_m": {"Eu": 52, "I": 45, "Br": 60}, "rms_displacement_along_one_axis_at_298_K_Å": {"Eu": 0.122, "I": 0.121, "Br": 0.117}, "rms_displacement_along_one_axis_at_0_K_Å": {"Eu": 0.042, "I": 0.044, "Br": 0.047}, "rms_displacement_by_axis_at_298_K_Å": {"Eu": {"a": 0.123, "b": 0.119, "c": 0.125}, "I": {"a": 0.12, "b": 0.124, "c": 0.119}, "Br": {"a": 0.115, "b": 0.12, "c": 0.116}}}, "ground_state": {"method": "r²SCAN+rVV10", "program": "dft", "energy_above_hull_meV_per_atom": 0, "magnetic_order": "ferromagnetic"}, "notes_on_the_results": {"notes": ["The zone's boundary is listed only where a wave doubles the cell. The softest mode there has 46% of its kinetic energy on Eu, 34% on I and 20% on Br, and moves the atoms mostly along a.", "The spectrum has no gap wider than 6 cm⁻¹.", "The forces are those of its calculated ferromagnetic order at 0 K."]}, "run_times": {"this_property": ["r²SCAN+rVV10 single point, 51 runs (spin-polarised): from 18 s (12 atoms, 64 k-points) to 1.8 min (24 atoms, 32 k-points) on 16 vCPUs, summing to 49 min.", "PBEsol+U single point, 2 runs (12 atoms, spin-polarised): 18 s (45 k-points) and 40 s (108 k-points) on 4 vCPUs (AMD EPYC).", "PBEsol+U relaxation (12 atoms, 45 k-points, spin-polarised, 5 steps): 16 s on 16 vCPUs (AMD EPYC).", "PBEsol+U single point with band energies (12 atoms, 108 k-points, bands at 54 k-points, spin-polarised): 25 s on 16 vCPUs (AMD EPYC).", "PBEsol+U single point with band energies (12 atoms, 108 k-points, bands at 14 k-points, spin-polarised): 33 s on 4 vCPUs (AMD EPYC).", "PBEsol+U DFPT permittivity and Born charges with their ground state (12 atoms, 54 k-points, further k-points of its own for the field's response, spin-polarised): 47 s on 16 vCPUs (AMD EPYC).", "phonopy, phonon spectrum and thermal properties from given force constants (12 atoms): 3 s on 4 vCPUs (Intel Xeon).", "phonopy, phonon density of states from given force constants (12 atoms): 1 s on 4 vCPUs (Intel Xeon).", "phonopy, phonon dispersion from given force constants (12 atoms): 2 s on 4 vCPUs (Intel Xeon).", "Together these used 14 vCPU-hours."]}}